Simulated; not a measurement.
{"formula": "BiRhF6", "space_group": "R-3", "property": "large polarons", "method": {"name": "r²SCAN, by Fröhlich's model and Feynman's solution of it, from the band masses, the Born charges and the vibrations at Γ", "program": "dft", "known_error": "In our tests on six simple semiconductors and halides, the electrons' coupling lay within 20% of the value that follows from measurements in five (listed by Devreese, arXiv:cond-mat/0004497) and was half of it in CuCl (whose measured phonon we took from memory), and holes, edges of d or f bands and compounds of Pb, Bi or Po weren't tested."}, "notes": ["Spin–orbit coupling is left out. Where an edge is made of the levels of Bi, other than s levels, it can change that carrier's mass severalfold, and the other values change with the mass.", "Masses are in electron masses, at the polar phonons' energy from each band edge, and α is the Fröhlich coupling. The model leaves out short-range forces, which can trap a carrier whatever its α.", "Here k is in the reciprocal vectors of the cell that is given.", "The remaining notes are on the crystal's structure and ground state.", "Without spin–orbit coupling, the gap in r²SCAN of a compound of Pb, Bi or Po can be far wider than the real one, as it is in PbTe and Bi₂Te₃.", "With spin–orbit coupling a gap in r²SCAN is usually too narrow, so it needn't be nearer the real one than the gap without."], "caution": "Some of these results are doubtful; see the notes after them.", "values": {"electron_frohlich_coupling": 3.71, "electron_polaron_binding_meV": 187, "electron_polaron_mass_m_e": 3.0, "hole_frohlich_coupling": 5.97, "hole_polaron_binding_meV": null, "hole_polaron_mass_m_e": null, "mean_longitudinal_polar_phonon_meV": 48}, "structure": {"cell": {"a": 5.232, "c": 14.912}, "sites": [["Bi", "3a", 0, 0, 0], ["Rh", "3b", 0, 0, 0.5], ["F", "18f", -0.0088, 0.3009, 0.5784]], "relaxed_in": "r²SCAN", "starting_structure": "a calculated one from the Alexandria database"}, "ground_state": {"method": "r²SCAN", "program": "dft", "energy_above_hull_meV_per_atom": 53, "magnetic_order": "none"}, "notes_on_the_results": {"notes": ["ε∞ is 3.35 and ε₀ is 9.47, and 1/ε∞ − 1/ε₀, as a mean over directions, is 0.193. The longitudinal polar modes that screen most lie between 17 and 71 meV. One mean stands for them only roughly.", "Electrons, at the zone-boundary point k = (0.5, 0, 0.5): the conductivity mass is 1.1, and α uses ⟨√m⟩² = 1.2. Summed over the polar modes, α is 3.71, and with a mean phonon of 48 meV the length √(ħ/2mω) is 8.1 Å. The polaron is bound by 187 meV, and its mass is 3.0. With the band's anisotropy, the coupling is taken to add to the polaron's mass as α = 4.33 would in a round band. By direction and band, the masses run from about 0.68 to 4.3 or more, so one mass stands for them only roughly.", "Holes, at the zone-boundary point k = (0, 0.5, 1): the conductivity mass is 2.9, and α uses ⟨√m⟩² = 3.1. Summed over the polar modes, α is 5.97, and with a mean phonon of 48 meV the length √(ħ/2mω) is 5.1 Å. The polaron is bound by 318 meV, and its mass is 26. The polaron's binding and mass count as no value, since so strongly coupled a carrier may well trap itself and hop, which a large polaron's model doesn't describe."]}, "run_times": {"this_property": ["r²SCAN DFPT Γ-point phonons, permittivity and Born charges with their ground state (8 atoms, 5×5×5 k-mesh, further k-points of its own for the field's response): 11 s on 16 vCPUs (AMD EPYC).", "r²SCAN single point with band energies, 2 runs (8 atoms, 98 k-points, bands at 189 k-points): 13 to 17 s each on 4 vCPUs.", "Together these used 4.9 vCPU-minutes."]}}